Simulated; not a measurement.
{"formula": "CdInCrS4", "space_group": "Imma", "property": "magnetic ground state among collinear orders", "method": {"name": "r²SCAN", "program": "dft", "known_error": "On insulators without a U in our tests, it told rightly whether a magnet has a net moment or is an antiferromagnet in 124 of 135, missed measured ordered moments by 0.4 μB on average, and gave an order to 9 of 22 that really have none. Its competing phases and elements may have used any of our builds. Put on one zero, their energies agreed within 0.13 meV per atom in nine of ten, but about one magnetic run in fifty ended in another state."}, "notes": ["The moments are spins alone, and a site's is that within a sphere whose radius is about 0.4 of its atom's shortest bond.", "A label such as S1 counts that element's sites, in the structure's order."], "caution": "Some of these results are doubtful; see the notes after them.", "values": {"magnetic_order": "antiferromagnetic", "kind_of_order_is_decided_in_this_method": true, "net_moment_μB_per_formula_unit": 0.0, "site_moments_μB": {"Cr": [2.79, -2.79], "S1": [0.06, -0.06], "S2": [0.03, -0.03]}, "list_of_orders": [{"order": "the ground state's order (spins opposed in none of the Cr–Cr pairs at 3.70 Å and all at 6.54 Å)", "energy_meV_per_magnetic_atom": -8.9}, {"order": "spins opposed in none of the Cr–Cr pairs at 3.70 Å and half at 6.54 Å", "energy_meV_per_magnetic_atom": -5.2}, {"order": "parallel spins", "energy_meV_per_magnetic_atom": 0}, {"order": "spins opposed in half of the Cr–Cr pairs at 3.70 Å and half at 6.54 Å", "energy_meV_per_magnetic_atom": 5.7}, {"order": "spins opposed in all of the Cr–Cr pairs at 3.70 Å and half at 6.54 Å", "energy_meV_per_magnetic_atom": 21}]}, "structure": {"cell": {"a": 7.408, "b": 7.521, "c": 10.71}, "sites": [["Cd", "4e", 0, 0.25, 0.6264], ["In", "4a", 0, 0, 0], ["Cr", "4c", 0.25, 0.25, 0.25], ["S", "8h", 0, 0.0342, 0.2453], ["S", "8i", 0.2379, 0.25, 0.0227]], "relaxed_in": "r²SCAN", "starting_structure": "a calculated one from the Materials Project"}, "ground_state": {"method": "r²SCAN", "program": "dft", "energy_above_hull_meV_per_atom": 24}, "notes_on_the_results": {"notes": ["By their coarse meshes of k-points, the list's energies can be several meV off.", "Spins are parallel out to 3.70 Å, and opposed in all of the Cr–Cr pairs at 6.54 Å and in none at 7.41 Å. The spins form alternating (001) layers, 5.4 Å apart.", "This is the lowest state found from eight collinear starts. The list's distances and energies, per Cr, are from rougher runs with fewer k-points, on the structure relaxed from parallel spins. With the full k-points, and relaxed only where that promised a gain, this state lies 8.9 meV per Cr below parallel spins. Relaxing this order promised next to no gain, so its structure is the one to which the parallel start relaxed. The list leaves out further states, from +22 up.", "Without a U, the gap in r²SCAN of a compound with moments on an open d shell can be several times too narrow."]}}